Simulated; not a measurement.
{"series": "Capture at the (+1/0) level of interstitial Ti, in several hosts", "what_changes": "the host", "about": "These values are gathered from the members' own records, and the series may have further members that aren't given here. A pair of members is compared in the methods that have both. The methods disagree on it if two put it in opposite orders, each by more than any stated margin, and it's otherwise too close to tell if one is within that margin. Signs are counted likewise. A percentage is null where the mean size is within the margin. Agreement between methods doesn't show that they're right.", "quantities": [{"quantity": "the level above the valence band, in eV", "methods_and_checks": ["DFT, in supercells of 120 to 224 sites, with the screened hybrid HSE06, r²SCAN with 1/ε∞ of exact exchange (DD-r²SCAN), the middle-range hybrid HISS and plain r²SCAN. Each has its own band edges and its own curves, along the line between the two charges' minima. A small v is a vacancy. HSE06's levels passed their lab check, missing 55 measured ones, mostly in Si, Ge and GaN, by 0.13 eV on average (10% of the gap), while HISS's and r²SCAN's failed it. HSE06's differences within a host missed by 0.14 eV, nearly their own mean size, its only three in oxides were about 0.4 eV too shallow, and no gate oxide or silicon nitride was checked."], "members": [{"member": "Ti_i in silicon", "note": "Its own record has further notes.", "HSE06": 1.06, "DD-r²SCAN": 1.01, "HISS": 1.4, "r²SCAN": 0.69}, {"member": "Ti_i in 4H-SiC", "note": "Its own record has further notes.", "HSE06": 2.8, "DD-r²SCAN": 3.0, "HISS": 3.33, "r²SCAN": 2.31}, {"member": "Ti_i in monoclinic HfO₂", "note": "Its own record has further notes.", "HSE06": 4.96, "DD-r²SCAN": 5.58, "HISS": 5.87, "r²SCAN": 4.04}, {"member": "Ti_i in β-Si₃N₄", "note": "0 is never the stable charge. Its own record has further notes.", "HSE06": 5.03, "DD-r²SCAN": 5.87, "HISS": 5.94, "r²SCAN": 4.28}], "agreement": {"margin": 0.03, "all methods": {"on_each_member's_sign": {"agree": 4, "disagree": 0}, "on_each_pair's_order": {"agree": 6, "disagree": 0}}, "DD-r²SCAN against HSE06": {"on_each_member's_sign": {"agree": 4, "disagree": 0}, "on_each_pair's_order": {"agree": 6, "disagree": 0}, "mean_difference": 0.403, "mean_absolute_difference_as_percent_of_the_mean_size": 12.3, "mean_absolute_difference_in_changes_between_members_as_percent_of_their_mean_size": 22.0}, "HISS against HSE06": {"on_each_member's_sign": {"agree": 4, "disagree": 0}, "on_each_pair's_order": {"agree": 6, "disagree": 0}, "mean_difference": 0.673, "mean_absolute_difference_as_percent_of_the_mean_size": 19.4, "mean_absolute_difference_in_changes_between_members_as_percent_of_their_mean_size": 14.9}, "r²SCAN against HSE06": {"on_each_member's_sign": {"agree": 4, "disagree": 0}, "on_each_pair's_order": {"agree": 6, "disagree": 0}, "mean_difference": -0.632, "mean_absolute_difference_as_percent_of_the_mean_size": 18.3, "mean_absolute_difference_in_changes_between_members_as_percent_of_their_mean_size": 13.6}}}, {"quantity": "the mean of the two charges' relaxation energies, in eV", "methods_and_checks": ["DFT, in supercells of 120 to 224 sites, with the screened hybrid HSE06, r²SCAN with 1/ε∞ of exact exchange (DD-r²SCAN), the middle-range hybrid HISS and plain r²SCAN. Each has its own band edges and its own curves, along the line between the two charges' minima. A small v is a vacancy. These missed their lab check: 20 in HSE06, mostly in GaN, were too large by 0.17 eV on average (53% of their mean), as an offset and not a factor, though changes within a host were good to 28%."], "members": [{"member": "Ti_i in silicon", "note": "Its own record has further notes.", "HSE06": 0.04, "DD-r²SCAN": 0.04, "HISS": 0.03, "r²SCAN": 0.03}, {"member": "Ti_i in 4H-SiC", "note": "Its own record has further notes.", "HSE06": 0.27, "DD-r²SCAN": 0.28, "HISS": 0.31, "r²SCAN": 0.24}, {"member": "Ti_i in monoclinic HfO₂", "note": "Its own record has further notes.", "HSE06": 0.79, "DD-r²SCAN": 0.86, "HISS": 0.9, "r²SCAN": 0.67}, {"member": "Ti_i in β-Si₃N₄", "note": "0 is never the stable charge. Its own record has further notes.", "HSE06": 0.58, "DD-r²SCAN": 0.76, "HISS": 0.69, "r²SCAN": 0.56}], "agreement": {"margin": 0.03, "all methods": {"on_each_member's_sign": {"agree": 3, "disagree": 0, "too_close_to_tell": 1}, "on_each_pair's_order": {"agree": 6, "disagree": 0}}, "DD-r²SCAN against HSE06": {"on_each_member's_sign": {"agree": 4, "disagree": 0}, "on_each_pair's_order": {"agree": 6, "disagree": 0}, "mean_difference": 0.065, "mean_absolute_difference_as_percent_of_the_mean_size": 15.5, "mean_absolute_difference_in_changes_between_members_as_percent_of_their_mean_size": 23.4}, "HISS against HSE06": {"on_each_member's_sign": {"agree": 3, "disagree": 0, "too_close_to_tell": 1}, "on_each_pair's_order": {"agree": 6, "disagree": 0}, "mean_difference": 0.0625, "mean_absolute_difference_as_percent_of_the_mean_size": 16.1, "mean_absolute_difference_in_changes_between_members_as_percent_of_their_mean_size": 16.8}, "r²SCAN against HSE06": {"on_each_member's_sign": {"agree": 3, "disagree": 0, "too_close_to_tell": 1}, "on_each_pair's_order": {"agree": 6, "disagree": 0}, "mean_difference": -0.045, "mean_absolute_difference_as_percent_of_the_mean_size": 10.7, "mean_absolute_difference_in_changes_between_members_as_percent_of_their_mean_size": 13.3}}}, {"quantity": "the classical barrier to capturing an electron, in eV, where the level is in the gap and the curves give one under 2.5", "methods_and_checks": ["DFT, in supercells of 120 to 224 sites, with the screened hybrid HSE06, r²SCAN with 1/ε∞ of exact exchange (DD-r²SCAN), the middle-range hybrid HISS and plain r²SCAN. Each has its own band edges and its own curves, along the line between the two charges' minima. A small v is a vacancy. These missed their lab check: half of 16 in HSE06 were 0.12 to 2.3 eV where the measured activation energy is under 0.09, so a high one doesn't show that the real capture is slow."], "members": [{"member": "Ti_i in silicon", "note": "Its own record has further notes. HSE06's, DD-r²SCAN's and r²SCAN's rest on an extended curve.", "HSE06": 0.01, "DD-r²SCAN": 0.08, "HISS": 0.0, "r²SCAN": 0.02}, {"member": "Ti_i in 4H-SiC", "note": "Its own record has further notes. HSE06's, DD-r²SCAN's, HISS's and r²SCAN's rest on an extended curve.", "HSE06": 0.01, "DD-r²SCAN": 0.07, "HISS": 0.0, "r²SCAN": 0.01}, {"member": "Ti_i in monoclinic HfO₂", "note": "Its own record has further notes.", "HSE06": 0.0, "DD-r²SCAN": 0.02, "HISS": 0.01, "r²SCAN": 0.0}, {"member": "Ti_i in β-Si₃N₄", "note": "0 is never the stable charge. Its own record has further notes. HSE06's, DD-r²SCAN's, HISS's and r²SCAN's rest on an extended curve.", "HSE06": 0.02, "HISS": 0.0, "r²SCAN": 0.02}]}]}